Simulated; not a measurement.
{"formula": "Rb2UCl6", "space_group": "C2/m", "property": "electric field gradients and quadrupole couplings", "method": {"name": "r²SCAN+U (U = 1 eV on uranium)", "program": "dft", "known_error": "In our tests on 74 crystals, none a known magnet or with a U, 83 quadrupole couplings lay typically 10% from the measured ones, but small ones can be far off, and in four salts with nearly degenerate d orbitals Fe's Mössbauer splittings were mostly 1.6 to 3 times too large."}, "notes": ["The gradients are for atoms at rest. Vzz is the tensor's principal value of largest size. A coupling is the size of eQVzz/h, for the isotope's tabulated quadrupole moment Q (Stone, IAEA, INDC(NDS)-0833, 2021). A site's number counts its element's sites in the structure's order.", "Spin–orbit coupling is left out, which can move the gradients at and beside U. In our tests it moved some heavy elements' by next to nothing, and Bi's in Bi₂Se₃ by over half.", "The gradients are those of the magnetic state, whose order, uneven filling of the orbitals or slight distortion can give a site a gradient or an asymmetry that the structure's symmetry forbids. Where it makes a site's atoms differ, the largest is given. An NQR line leaves out the hyperfine field of that order, which would split it.", "The remaining notes are on the crystal's structure and ground state.", "The ground state's moments on uranium are the spins alone, without the orbital moments that spin–orbit coupling brings. The real moments on uranium, and their order, may be quite different, or they may vanish.", "In our tests on UO₂, CeO₂ and CeF₃, the gap in r²SCAN+U was about 1 to 3 eV too narrow (against the measured gaps in Chen and Kaltsoyannis, J. Phys. Chem. C 126, 11426, 2022; Lukens et al., Chemical Science, 2023; and Itoh et al., Journal of Luminescence, 2009).", "With spin–orbit coupling a gap in r²SCAN+U is usually too narrow, so it needn't be nearer the real one than the gap without.", "r²SCAN+U can choose the wrong magnetic order, or give one to a crystal that really has none."], "caution": "The crystal's structure or ground state is in some doubt; see the notes after the results.", "values": {"sites": {"Rb": {"Vzz_1e21_V_per_m2": -1.13, "asymmetry": 0.67, "isotope": "87Rb", "quadrupole_coupling_size_MHz": 3.63, "highest_NQR_line_MHz": 1.95}, "U": {"Vzz_1e21_V_per_m2": null}, "Cl1": {"Vzz_1e21_V_per_m2": 2.29, "asymmetry": 0.33, "Vzz_axis": "towards a neighbouring U", "isotope": "35Cl", "quadrupole_coupling_size_MHz": 4.52, "highest_NQR_line_MHz": 2.3}, "Cl2": {"Vzz_1e21_V_per_m2": 2.06, "asymmetry": 0.19, "Vzz_axis": "towards a neighbouring U", "isotope": "35Cl", "quadrupole_coupling_size_MHz": 4.06, "highest_NQR_line_MHz": 2.04}}}, "structure": {"cell": {"a": 12.886, "b": 7.355, "c": 7.649, "beta": 125.59}, "sites": [["Rb", "4i", 0.2416, 0, 0.7363], ["U", "2a", 0, 0, 0], ["Cl", "4i", 0.2464, 0, 0.1785], ["Cl", "8j", 0.0365, 0.2485, 0.2782]], "relaxed_in": "r²SCAN+U (U = 1 eV on uranium)", "starting_structure": "a calculated one, made by putting other elements into a structure from the Materials Project or the Crystallography Open Database and relaxing it with the learned potential PET-OMat"}, "ground_state": {"method": "r²SCAN+U", "program": "dft", "energy_above_hull_meV_per_atom": 0, "magnetic_order": "ferromagnetic", "kind_of_order_is_decided_in_this_method": false}, "notes_on_the_results": {"notes": ["In 10²¹ V/m², Vzz comes out as +3.52 (asymmetry 0.74) at U. That isn't given as a value, since the f shell may be partly filled, and this calculation can't be relied on for which of its orbitals are filled.", "By Löwdin's projections, Cl1's p orbital along the axis of Vzz holds 1.76 electrons, and the two across it 1.85 each on average; Cl2's p orbital along the axis of Vzz holds 1.76 electrons, and the two across it 1.85 each on average. These counts move charge from anions to cations, so they compare only between sites with like neighbours, and to about 0.03 electron. In our tests an imbalance of under 0.2 electron followed the gradient poorly.", "The remaining notes are on the crystal's structure and ground state.", "The magnetic order is undecided, since the lowest states are too close to rank with confidence. The spins lie 7.4 Å or more apart and hardly couple, so they would be paramagnetic at all but the lowest temperatures.", "The gap depends on the order: in r²SCAN+U and on the same k-points, another state, with opposed spins and no net moment, has a gap that is 0.09 eV wider.", "The electrons with a U may settle in several states, and this is the lowest that a search found in this cell."]}, "run_times": {"this_property": ["r²SCAN+U single point with electric field gradients (9 atoms, 128 k-points, spin-polarised): 30 s on 16 vCPUs (Intel Xeon).", "r²SCAN+U single point (9 atoms, 128 k-points, spin-polarised): 34 s on 16 vCPUs (Intel Xeon).", "Together these used 17 vCPU-minutes."]}}